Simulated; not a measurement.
{"formula": "NiRhF6", "space_group": "R-3", "property": "effective masses", "method": {"name": "r²SCAN+U without spin–orbit coupling or phonons, as the bare bands' conductivity masses, averaged over each edge's carriers at 300 K", "program": "The DFT code and BoltzTraP2 26.3.1"}, "notes": ["A carrier's mass is the harmonic mean over directions.", "The distance to the next band is the least at one k-point, among the states within 0.1 eV of the edge.", "A density-of-states mass is that of one band with both spins which would hold as many carriers.", "The moments are held in their order, which a real crystal may have lost at 300 K. Another order, even of nearly the same energy, can halve or double a heavy mass.", "These masses can depend strongly on the U, and with the same U two codes differed by a quarter in one of our tests. Real carriers in such a crystal may hop as small polarons, which are left out.", "Coordinates of k are in the reciprocal axes of the conventional cell.", "The remaining notes are on the crystal's structure and ground state.", "r²SCAN+U can choose the wrong magnetic order, or give one to a crystal that really has none."], "caution": "Some of these results are doubtful; see the notes after them.", "structure": {"cell": {"a": 4.933, "c": 13.535}, "sites": [["Ni", "3a", 0, 0, 0], ["Rh", "3b", 0, 0, 0.5], ["F", "18f", 0.01, 0.3584, 0.2495]], "relaxed_in": "r²SCAN+U (U = 2.4 eV on Ni)", "starting_structure": "a calculated one from the Open Quantum Materials Database"}, "values": {"electron_mass_mₑ": 12, "electron_masses_by_direction_mₑ": {"in the ab plane": 15, "along c": 9.2}, "electron_density_of_states_mass_mₑ": 13, "effective_density_of_conduction_states_at_300_K_per_cm3": 1.1e+21, "conduction_bottom_at": "zone-boundary point k = (0.5, 0, 0.5)", "distance_to_the_next_conduction_band_of_its_spin_eV": 2.2, "distance_to_the_conduction_bottom_of_the_other_spin_eV": 2.01, "hole_mass_mₑ": 12, "hole_masses_by_direction_mₑ": {"in the ab plane": 12, "along c": 11}, "hole_density_of_states_mass_mₑ": 18, "effective_density_of_valence_states_at_300_K_per_cm3": 1.9e+21, "valence_top_at": "near k = (0.31, −0.02, 0.96)", "distance_to_the_next_valence_band_of_its_spin_eV": 0.0, "distance_to_the_valence_top_of_the_other_spin_eV": 0.16}, "ground_state": {"method": "r²SCAN+U", "program": "dft", "energy_above_hull_meV_per_atom": 0, "magnetic_order": "ferromagnetic"}, "notes_on_the_results": {"notes": ["HSE06 puts the valence top at zone-boundary point k = (0, 0.5, 1), so the holes' masses may differ from these.", "The gap of these bands, 0.46 eV, is well under HSE06's, 2.11, but HSE06 can overstate the gaps of such compounds, so either may be the nearer.", "The real crystal may be a metal, without these band edges.", "The remaining notes are on the crystal's structure and ground state.", "The crystal's relaxation began in space group P-1 with 8 atoms in the primitive cell, and ended within 0.03 Å of the higher symmetry of space group R-3.", "The crystal has moments on Rh, which has no U, and in our tests on such compounds the gap in r²SCAN+U was typically a third of HSE06's.", "The ground state leaves out spin–orbit coupling, which is strong on Rh, and can change or remove the moments, and with them the order and any gap."], "on_the_method": {"known_error": "We have no test on magnets or on bands as narrow as its electrons' and holes', whose masses depend strongly on the functional and the U, and whose real carriers often hop as small polarons."}}, "run_times": {"this_property": ["r²SCAN+U single point with band energies, 5 runs (8 atoms, 8×8×8 k-mesh, spin-polarised): from 7 s (bands at 42 k-points) to 16 s (bands at 320 k-points) on 16 vCPUs (AMD EPYC), summing to 56 s.", "r²SCAN+U single point with band energies (8 atoms, 8×8×8 k-mesh, bands at 1 k-point, spin-polarised): 17 s on 4 vCPUs (AMD EPYC).", "BoltzTraP2, band interpolation and Boltzmann transport (8 atoms, 5 bands, 414 irreducible k-points): 9 s on 4 vCPUs (AMD EPYC).", "Together these used 17 vCPU-minutes."]}}